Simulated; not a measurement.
{"formula": "CaLa2ScTe4", "space_group": "P2/m", "property": "relaxed structure and formation energy", "method": {"name": "r²SCAN+rVV10", "program": "dft"}, "notes": ["A learned potential took the relaxation's first steps, and DFT finished it. No distortion of lower symmetry was looked for, except any that an order of spins or orbitals brings, so the crystal may be unstable against one.", "The values with spin–orbit coupling rest on a further run, with no atom moved. All the others leave it out.", "The hull is built from a list of measured and predicted phases of these elements, in the same method. Most of those were relaxed by a learned potential and then loosely by DFT, which in a few left the potential's cell as it was.", "In our tests the cohesive energies of 22 transition metals missed by 0.4 eV per atom on average, and a compound carries its elements' errors in proportion.", "The states at the Fermi level are averaged over about 0.1 eV.", "A label such as La1 counts that element's sites, in the structure's order.", "The formation energy is relative to fcc Ca, double hcp La, hcp Sc (ferromagnetic in r²SCAN+rVV10, unlike the real metal; the moments lower that metal by about 40 meV per Sc atom) and trigonal Te.", "Our list of phases has no other structure of this formula, so none was compared."], "values": {"formation_energy_eV_per_atom": -1.681, "energy_above_hull_meV_per_atom": 63, "cohesive_energy_eV_per_atom": 4.79, "band_gap_eV": 0.0, "states_at_fermi_level_per_eV_per_atom": 0.59, "unenhanced_sommerfeld_coefficient_mJ_per_K2_per_mol_of_atoms": 1.4, "density_g_per_cm3": 5.88, "volume_Å3_per_atom": 30.84, "magnetic_order": "none", "formation_energy_with_spin_orbit_eV_per_atom": -1.673, "band_gap_with_spin_orbit_eV": 0.0, "states_at_fermi_level_with_spin_orbit_per_eV_per_atom": 0.59, "dimensions_of_bonding": 3, "is_polar": false, "nearest_neighbours_Å": {"Sc–Te": 3.01, "Ca–Te": 3.08, "La–Te": 3.2}, "neighbours": {"Ca": "6 Te at 3.08 Å [CaTe₆ octahedron, angles 86 to 94°]", "La1": "6 Te at 3.27 Å [LaTe₆ octahedron, angles 85 to 95°]", "La2": "6 Te at 3.20 Å [LaTe₆ octahedron, angles 85 to 95°]", "Sc": "6 Te at 3.01 Å [ScTe₆ octahedron, angles 86 to 94°]", "Te1": "2 Sc at 3.01 Å, 1 Ca at 3.08 Å and 3 La (1 at 3.20 and 2 at 3.27 Å)", "Te2": "1 Sc at 3.01 Å, 2 Ca at 3.08 Å and 3 La (2 at 3.20 and 1 at 3.27 Å)"}, "lowest_mixture_of_other_formulas": [{"formula": "LaTe", "space_group": "Fm-3m", "share_of_atoms": 0.5, "formation_energy_eV_per_atom": -1.842, "structure_is_from": "the Materials Project"}, {"formula": "CaTe", "space_group": "Fm-3m", "share_of_atoms": 0.25, "formation_energy_eV_per_atom": -1.927, "structure_is_from": "the Materials Project"}, {"formula": "ScTe", "space_group": "P6_3/mmc", "share_of_atoms": 0.25, "formation_energy_eV_per_atom": -1.363, "structure_is_from": "the Materials Project"}], "energy_above_that_mixture_meV_per_atom": 63}, "structure": {"cell": {"a": 7.646, "b": 4.403, "c": 7.758, "beta": 109.15}, "sites": [["Ca", "1a", 0, 0, 0], ["La", "1f", 0, 0.5, 0.5], ["La", "1g", 0.5, 0, 0.5], ["Sc", "1e", 0.5, 0.5, 0], ["Te", "2m", 0.2659, 0, 0.7749], ["Te", "2n", 0.2515, 0.5, 0.2304]], "relaxed_in": "r²SCAN+rVV10", "before_relaxation": {"source": "a calculated one from the Alexandria database", "space_group": "P2/m", "cell": {"a": 7.693, "b": 4.424, "c": 7.775, "beta": 109}, "sites": [["Ca", "1a", 0, 0, 0], ["La", "1f", 0, 0.5, 0.5], ["La", "1g", 0.5, 0, 0.5], ["Sc", "1e", 0.5, 0.5, 0], ["Te", "2m", 0.2657, 0, 0.7741], ["Te", "2n", 0.2522, 0.5, 0.2316]]}}, "notes_on_the_results": {"notes": ["Through its 6 Te, Ca shares edges with 2 Ca, 6 La and 4 Sc, and corners with 6 La. Through its 6 Te, La1 shares edges with 4 Ca, 6 La and 2 Sc, and corners with 6 Sc. Through its 6 Te, La2 shares edges with 2 Ca, 6 La and 4 Sc, and corners with 6 Ca. Through its 6 Te, Sc shares edges with 4 Ca, 6 La and 2 Sc, and corners with 6 La.", "No lower state came from starting with parallel or opposed spins."], "on_the_method": {"known_error": "On compounds with a large volume per atom in our tests, it missed measured formation enthalpies by 0.06 eV per atom and volumes by 1.7% on average. Its competing phases and elements may have used any of our builds. Put on one zero, their energies agreed within 0.13 meV per atom in nine of ten, but about one magnetic run in fifty ended in another state."}}, "run_times": {"relaxation_and_ground_state": ["The learned potential PET-MAD, first guess at the structure, which DFT may not use (8 atoms): 14 s on 4 vCPUs (Intel Xeon).", "r²SCAN+rVV10 single point, 3 runs (8 atoms): from 8 s (128 k-points, light settings) to 14 s (140 k-points, light settings) on 4 vCPUs (AMD EPYC), summing to 36 s.", "r²SCAN+rVV10 single point, 8 runs: from 5 s (8 atoms, 140 k-points, spin-polarised, light settings) to 16 s (8 atoms, 384 k-points) on 16 vCPUs (AMD EPYC), summing to 98 s.", "r²SCAN+rVV10 relaxation, 2 runs (8 atoms): 16 s (144 k-points, 5 steps) and 20 s (384 k-points, 4 steps) on 16 vCPUs (AMD EPYC).", "r²SCAN+rVV10 single point with band energies (8 atoms, 200 k-points, bands at 265 k-points): 15 s on 16 vCPUs (AMD EPYC).", "r²SCAN+rVV10 single point with density of states (8 atoms, 80 k-points, 640-point k-mesh for the density of states): 13 s on 16 vCPUs (AMD EPYC).", "r²SCAN+rVV10+SOC single point with density of states (8 atoms, 80 k-points, 640-point k-mesh for the density of states): 43 s on 16 vCPUs (AMD EPYC).", "Together these used 58 vCPU-minutes."]}}